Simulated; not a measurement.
{"step": "AlH(CH3)2Cl* → Al(CH3)2Cl* + H*", "face": "RhAl(110)", "about": "Part of a network of reactions for the thermal atomic layer deposition of RhAl on itself. The slab was cut from the crystal at rev-vdW-DF2's lattice (a = 2.990 Å), and is 6.4 Å thick, with its lowest 50% of atoms held and Al and Rh outermost. In rev-vdW-DF2 it had the lowest surface energy of 8 endings of 5 low-index faces that aren't polar, each in its smallest cell, at chemical potentials midway between those of the film's equilibria with its two neighbouring solids. In rev-vdW-DF2's tests of this slab with Cl, CO and an adatom, a finer k-mesh than the energies' moved an energy of adsorption by up to 0.04 eV (2.3%), a wider cell (where the site was the same) by 0.009 eV (0.5%), and more held layers by 0.06 eV (3.7%), where the percentages are of those energies' mean size.", "method": "Plane-wave PAW DFT in our DFT code. rev-vdW-DF2 made the structures and vibrations, from starts that learned potentials proposed, and r²SCAN+rVV10, optB88-vdW and RPBE are single points on those structures. optB88-vdW is close kin to rev-vdW-DF2, so their agreement shows little, and RPBE has no dispersion, so it binds large fragments too weakly. A star marks what is adsorbed. Each fragment is alone in its cell on a clean face, where a film that grows is crowded and rough. Energies are electronic, with no zero-point energy unless they say so. The slab is Al32Rh32, with its lowest 32 atoms held, in a cell of 1.01 nm² by 25 Å, with a dipole correction. Its k-mesh is 2×2 shifted for structures and 3×3 for energies, which are extrapolated from a Gaussian smearing of 0.2 eV. Each energy had a search for lower electronic states. rev-vdW-DF2's also tested for a magnet, and the other methods have spin only where it found one. Wavenumbers are with the slab held still, so by the reduced mass the stretch of a bond to one of its atoms is too low, by up to about half where that atom is much the lighter. Reactants and products are each at their lowest found, and apart, from runs that aren't among those timed here. For a metal complex that any cycle doses, a whole silane, H2, O2, O3 and N2O, that is only among the forms in which it lands from the gas. Atoms count as bonded within 1.22 times the sum of their covalent radii plus 0.1 Å, and hollows of different stacking aren't told apart.", "search": "The learned potential PET-MAD began 18 scans and 40 guesses with the bonds half made, and refined the lowest, which it also tried at 24 other places. Another learned potential climbed from 32 copies of the lowest tops. DFT tried 1 of the lowest paths, and a lower one may exist. Moves between sites and conformers are taken to be faster than the step. One calculator jumped between all these structures, which is the likely cause of any warning on its trajectory's energy.", "known_errors": ["Against 15 barriers of small molecules on Ru, Rh, Ir and NiAl, derived from measurements (three are those of functionals that match molecular beams, one of them RPBE), the mean absolute error was 0.41 eV (46% of the mean size) in rev-vdW-DF2, 0.50 (55%) in r²SCAN+rVV10, 0.35 (39%) in optB88-vdW and 0.16 (18%) in RPBE. On average rev-vdW-DF2 put the 7 from the gas 0.56 eV (77%) too low, the 5 splittings on the surface 0.29 eV (31%) too low and the 3 recombinations 0.28 eV (22%) too high. In rev-vdW-DF2, 29 differences between them of over 0.2 eV (0.87 on average) were 58% off, and 86% had the right sign. So rev-vdW-DF2 missed our pass mark (0.2 eV and 25%, with differences under 50% off and 85% right in sign). RPBE met it. Trends between faces are barely tested. No measured case had a halogen, a precursor or a large ligand, or was on Mo or a silicide.", "In all 26 whole reactions that were checked against tabulated enthalpies (of metal halides, carbonyls and RuO₄), all four methods put the way from the gaseous precursor to the film too far uphill, by a mean 1.6 to 1.9 eV a molecule (47% to 57% of the mean size). Their spread doesn't show this error, and how it's shared among the steps is unknown.", "A random 162 steps were searched again on PET-MAD alone, about three times as hard and from another seed. In rev-vdW-DF2 its top was over 0.1 eV lower (about 14% of a typical barrier) in 24, and that much higher in 11. Only 10 of the lower ones were converged saddles that lead to the products, and those were at most 0.5 eV lower.", "As a test of the program alone, VASP made r²SCAN+rVV10 single points on the same structures for 1099 steps of smaller fragments without spin. Its barriers differed from our DFT code's by a mean 0.004 eV (0.6% of their mean size), and by at most 0.03."], "outcome": "The top is a saddle that was converged on DFT's forces, with a negative curvature along its mode. DFT relaxations from its two sides gave the structures before and after it. Those could stop at 0.05 eV/Å, so either may be a shelf and no true minimum. The Al–H distance is already 2.11 Å in the minimum before this saddle, as such a bond is stretched in the reactant too.", "top_above_the_reactants_eV": {"rev-vdW-DF2": 0.01, "r²SCAN+rVV10": 0.0, "optB88-vdW": 0.01, "RPBE": 0.01, "range": "0.01 eV, of values near zero (0.01 eV without RPBE)"}, "reaction_energy_eV": {"rev-vdW-DF2": -0.01, "r²SCAN+rVV10": 0.02, "optB88-vdW": -0.01, "RPBE": -0.02, "range": "0.04 eV, of values near zero (0.03 eV without RPBE)", "signs": "too near zero to tell"}, "rates": {"about": "By transition-state theory, at kT/h over the highest in free energy of the top and the two sides, with no tunnelling, diffusion or count of equivalent paths. Where two fragments meet, a constant is per site, and is to be multiplied by both coverages. The adsorbate's atoms vibrate harmonically on a rigid slab, with imaginary modes and those under 50 cm⁻¹ raised to that, which understates the entropy of what is loosely bound.", "°C": [200, 300, 400], "forward": {"rev-vdW-DF2_zero_point_change_to_the_top_eV": -0.03, "rev-vdW-DF2_prefactor_over_the_top_at_300_°C_per_s": "4.4e+12", "log10_rate_constant_per_s": {"rev-vdW-DF2": [12.8, 12.8, 12.8], "r²SCAN+rVV10": [12.7, 12.7, 12.8], "optB88-vdW": [12.8, 12.8, 12.8], "RPBE": [12.8, 12.8, 12.8], "range": [0.1, 0.1, 0.0], "range_without_RPBE": [0.1, 0.1, 0.0]}}, "backward": {"rev-vdW-DF2_zero_point_change_to_the_top_eV": -0.02, "rev-vdW-DF2_prefactor_over_the_top_at_300_°C_per_s": "7.6e+12", "log10_rate_constant_per_s": {"rev-vdW-DF2": [12.8, 12.9, 12.9], "r²SCAN+rVV10": [13.0, 13.1, 13.1], "optB88-vdW": [12.8, 12.9, 12.9], "RPBE": [12.8, 12.8, 12.9], "range": [0.2, 0.3, 0.2], "range_without_RPBE": [0.2, 0.2, 0.2]}}}, "in_rev-vdW-DF2": {"apart": {"AlH(CH3)2Cl*": "Al to 2 Al and 2 Rh; C to 1 Rh; Cl to 1 Al; H to 1 Rh", "Al(CH3)2Cl*": "Al to 2 Al and 2 Rh; C to 1 Rh; Cl to 1 Al", "H*": "H to 1 Al and 2 Rh"}, "along_the_path": {"before": {"eV_against_the_top_on_the_structures_mesh": 0.0, "parting_Al1–H11_Å": 2.11, "bonded": "Al to 2 Al and 2 Rh; C to 1 Rh; Cl to 1 Al; H to 1 Rh"}, "top": {"eV_against_the_top_on_the_structures_mesh": 0.0, "parting_Al1–H11_Å": 2.42, "bonded": "Al to 2 Al and 2 Rh; C to 1 Rh; Cl to 1 Al; H to 1 Rh"}, "after": {"eV_against_the_top_on_the_structures_mesh": -0.07, "parting_Al1–H11_Å": 3.06, "bonded": "Al to 2 Al and 2 Rh; C to 1 Rh; Cl to 1 Al; H to 2 Rh"}}, "at_the_top": {"bonds_to_the_slab_Å": {"Al1–Rh(s)": [2.54, 2.57], "Al1–Al(s)": [2.89, 3.05], "C2–Rh(s)": [2.27], "Cl10–Al(s)": [2.5], "H11–Rh(s)": [1.66]}, "own_bonds_Å": {"Al1–C2": 2.3, "Al1–C6": 1.96, "Al1–Cl10": 2.3}, "bader_charge_e": -0.06, "bader_charges_e": {"Al1": 2.13, "C2": -0.45, "C6": -0.7, "Cl10": -0.84}, "work_function_eV": {"clean": 5.05, "with_it": 4.91}, "d_band_centre_of_the_bonded_atoms_when_clean_eV": -1.61, "largest_move_of_a_slab_atom_Å": 0.23, "wavenumbers_cm-1": "143i 60 80 89 126 130 142 165 180 202 238 265 325 363 374 606 632 659 677 724 1180 1192 1382 1397 1400 1425 1687 2875 2908 2927 2994 2998 3012", "structure_Å": "Al1 0.00 0.00 2.03; C2 1.12 2.00 2.21; H3 1.56 1.30 2.95; H4 0.25 2.50 2.66; H5 1.91 2.77 2.12; C6 -1.18 0.20 3.58; H7 -1.67 -0.77 3.79; H8 -0.63 0.51 4.48; H9 -1.97 0.93 3.38; Cl10 1.78 -1.36 2.57; H11 -0.93 -2.10 1.25; Al(s) -1.76 1.38 -0.05; Al(s) 1.80 -1.13 0.08; Rh(s) -0.90 -1.11 -0.08; Rh(s) 0.88 1.38 0.04"}}, "notes_on_the_results": {"doubts": ["AlH(CH3)2Cl* is 1.09 eV higher in rev-vdW-DF2 in the lowest pose found with no bond past the usual limit."]}, "run_times": ["a search for a fragment's poses with the learned potential PET-MAD (75 atoms): 332 s on 16 vCPUs (Intel Xeon).", "a search for a step's saddles with the learned potential PET-MAD (75 atoms): 506 s on 16 vCPUs (AMD EPYC).", "rev-vdW-DF2 search for a saddle and its ends in our DFT code, with the learned potential PET-MAD choosing the steps, 2 runs (75 atoms): 219 to 233 s each on 16 vCPUs (AMD EPYC, Intel Xeon).", "rev-vdW-DF2 relaxation of a slab in our DFT code (64 atoms): 21 s on 16 vCPUs (AMD EPYC).", "rev-vdW-DF2 single point on a slab in our DFT code, with a search for lower electronic states, 3 runs (64 to 75 atoms): 12 to 153 s each on 16 vCPUs (AMD EPYC).", "r²SCAN+rVV10 single point on a slab in our DFT code, with a search for lower electronic states, 2 runs (64 to 75 atoms): 72 to 115 s each on 16 vCPUs (AMD EPYC).", "optB88-vdW single point on a slab in our DFT code, with a search for lower electronic states, 2 runs (64 to 75 atoms): 21 to 31 s each on 16 vCPUs (AMD EPYC).", "RPBE single point on a slab in our DFT code, with a search for lower electronic states, 2 runs (64 to 75 atoms): 18 to 26 s each on 16 vCPUs (AMD EPYC).", "searches for saddles and their ends with a learned potential, and not DFT (75 atoms): 23 s on one shared H100.", "rev-vdW-DF2 force constants of an adsorbate by finite differences in our DFT code, 2 runs (75 atoms): 265 to 481 s each on 16 vCPUs (AMD EPYC)."]}